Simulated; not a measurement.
{"formula": "Dy3Rh4Ge13", "space_group": "Pm-3n", "property": "Bader charges", "method": {"name": "r²SCAN, with Bader's analysis of the density", "program": "our DFT code", "known_error": "In our tests on ten compounds of lanthanides with 4f in the core, our DFT code's charge on the lanthanide was 0.03 to 0.08 e higher than VASP's, and no other element's differed by more."}, "notes": ["A Bader charge is not an oxidation state: in a salt it's usually smaller, and in an alloy it also counts how the atoms share the space.", "Our own script averages the atoms' charges, and gives any maximum of the density on a bond between two like atoms of a non-metal or metalloid to those atoms.", "Electrons between the atoms, as in an electride, count as an atom's unless the density has a maximum there.", "The remaining notes are on the crystal's structure and ground state.", "Dy is calculated as trivalent, with its 4f electrons held in the core, so their moment and levels are left out. Its PAW file is pslibrary's, regenerated with an added f projector that was set by agreement with VASP."], "structure": {"cell": {"a": 8.952}, "sites": [["Dy", "6c", 0.25, 0, 0.5], ["Rh", "8e", 0.25, 0.25, 0.25], ["Ge", "2a", 0, 0, 0], ["Ge", "24k", 0, 0.1465, 0.3087]], "relaxed_in": "r²SCAN", "starting_structure": "a calculated one from the Materials Project"}, "values": {"mean_charges_e": {"Dy": 1.63, "Rh": -0.85, "Ge": -0.11}, "mean_basin_volumes_Å3": {"Dy": 15.9, "Rh": 18.1, "Ge": 18.4}}, "ground_state": {"method": "r²SCAN", "program": "our DFT code", "energy_above_hull_meV_per_atom": 73, "magnetic_order_without_4f_moments": "none"}, "run_times": {"this_property": ["Our DFT code, r²SCAN single point with Bader charges (40 atoms, 128 k-points): 62 s on 16 vCPUs (Intel Xeon)."]}}